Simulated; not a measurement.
{"formula": "Nb4NiInC2", "space_group": "P-6m2", "property": "orbital make-up of the electronic states", "method": {"name": "r²SCAN, with Löwdin's projections of the states", "program": "our DFT code", "known_error": "In our tests on 61 crystals, our DFT code and VASP agreed within 0.05 eV on a centre and 1 point on a share nine times in ten, but another choice of orbitals often changes a share by 10 to 60% of itself, and typically moves a centre by 0.1 eV, or by 0.3 for an early metal's d and 0.7 for a metal's p."}, "notes": ["Our DFT code projects the states on free atoms' orbitals, made orthogonal by Löwdin's method, and our own script averages over energy, so counts and shares are approximate.", "A shell's centre is the mean energy of the middle 80% of its filled states, over all its element's atoms, and its marks are the means around their 10% and 90% points. Its count includes its share of the bonds, so a formally empty shell has one too.", "Energies are from the Fermi level, and states are counted down to −12 eV, or −17 for Nb 4d, In 5s, In 5p and C 2p. A shell may have gaps between its marks, so its centre is a mean and needn't be a level. Weight in a distant band can pull a mark far out, and the centre too.", "Densities of states are of both spins, and are converged to about 5%, except beside narrow peaks and in dips. Those at the Fermi level are averaged over about 0.1 eV, so beside a steep edge they take in its tail.", "The rest of the states lies in shells that aren't named, such as most elements' outer s, or in no orbital, as between the atoms. Most metals' empty p shells aren't projected on, so their neighbours' counts and shares take in part of that weight.", "These states are calculated without spin–orbit coupling, which would split In 5p."], "structure": {"cell": {"a": 3.141, "c": 13.633}, "sites": [["Nb", "2g", 0, 0, 0.3217], ["Nb", "2h", "1/3", "2/3", 0.1415], ["Ni", "1a", 0, 0, 0], ["In", "1d", "1/3", "2/3", 0.5], ["C", "2i", "2/3", "1/3", 0.2313]], "relaxed_in": "r²SCAN", "starting_structure": "a calculated one from the Open Quantum Materials Database"}, "values": {"filled_shells": {"Nb 4d": {"electrons_per_atom": 4.1, "centre_eV": -3.14, "lower_mark_eV": -7.4, "upper_mark_eV": -0.6}, "Ni 3d": {"electrons_per_atom": 8.8, "centre_eV": -2.05, "lower_mark_eV": -3.2, "upper_mark_eV": -0.9}, "In 5s": {"electrons_per_atom": 1.0, "centre_eV": -6.0, "lower_mark_eV": -8.9, "upper_mark_eV": -2.7}, "In 5p": {"electrons_per_atom": 2.1, "centre_eV": -3.35, "lower_mark_eV": null, "upper_mark_eV": -1.4}, "C 2p": {"electrons_per_atom": 3.1, "centre_eV": -4.67, "lower_mark_eV": -6.0, "upper_mark_eV": -2.9}}, "states_at_the_fermi_level_per_eV_per_atom": 0.49, "mean_states_per_eV_per_atom_in_ranges_from_the_fermi_level": {"−1.5 to 0 eV": 0.61, "−0.3 to 0 eV": 0.41, "0 to 0.3 eV": 0.49, "0 to 1.5 eV": 0.59}, "shares_at_the_fermi_level_percent": {"Nb 4d": 68, "Ni 3d": 15, "C 2p": 4, "In 5p": 2, "the rest": 11}, "states_at_the_fermi_level_per_eV_per_atom_of_its_element": {"Nb 4d": 0.67, "Ni 3d": 0.59, "In 5s": 0.003, "In 5p": 0.075, "C 2p": 0.079}}, "ground_state": {"method": "r²SCAN", "program": "our DFT code", "energy_above_hull_meV_per_atom": 92, "magnetic_order": "none"}, "notes_on_the_results": {"notes": ["Part of In 5p lies far down, among the s bands, which pull its lower mark down to −7.6 eV, so that isn't given as a value.", "Within 1.5 eV of the Fermi level the density of states, per eV and atom and averaged over about 0.1 eV, is highest (0.96) at −1.35 eV. Within 1.5 eV of the Fermi level it is lowest (0.34) at +0.60 eV."]}, "run_times": {"this_property": ["Our DFT code, r²SCAN single point with density of states (8 atoms, 507 k-points, 2,880-point k-mesh for the density of states): 84 s on 4 vCPUs (Intel Xeon)."]}}